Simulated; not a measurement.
{"formula": "ZnSe", "space_group": "F-43m", "property": "a dopant's or impurity's charge states, levels and formation energy", "of": {"defect": "As on Se's site"}, "series": ["Guests on Se's site in ZnSe (F-43m)", "As on Se's site in different crystals"], "results": {"r²SCAN": {"method": {"name": "r²SCAN supercell at one k-point, searched from several starting structures in PBEsol, corrected for its size, and set against HSE06's band edges, with the energies of the states that are stable or nearly so from a larger supercell of 128 atoms", "program": "VASP 6.6.1 for the supercells and the alignment of the band edges, and our DFT code for the host's permittivities, gap in HSE06 and competing phases, with our own scripts for the search, the relaxations and the size correction", "known_error": "As it's run here, 23 levels of single acceptors were 0.20 eV from measured ones on average, or 48% of their mean depth, and mostly too deep. It gave no value for 1 more, which may be the harder ones. The tests of the method as it's run here weren't blind: the calculation, and our rules for which values count, were refined after results on those cases had been seen, though nothing was fitted to them. With earlier builds and no larger supercell, a blind test missed our pass mark on 15 acceptors, whose depths were 0.20 eV from measured ones on average (75% of the mean depth), and mostly too large. Localised holes have come out as much as 0.8 eV too deep, which for Zn in Ga₂O₃ was 108% of the measured depth. Formation energies were checked only for 8 interstitial 3d metals in Si, and were 0.43 eV (16%) from measured ones on average, and mostly too low.", "formation_energies": "They are VASP's, all raised by 0.01 eV, which is our DFT code's difference from it on single points at a charge of −1, each with its own elements. That is because VASP's PAW files here are lighter."}, "values": {"host_band_gap_in_HSE06_eV": 2.42, "stable_charges": [0, -1], "further_charges_may_be_stable": true, "transition_levels": [{"charges": "0/-1", "rests_on": "the carrier's orbital in the distorted cell without it, which avoids self-interaction", "above_valence_band_eV": 0.75, "below_conduction_band_eV": 1.67, "kind": "hole localised at the defect"}], "formation_energy_with_fermi_level_at_valence_band_top_eV": {"+1": 1.14, "0": 0.98, "-1": 1.73}, "formation_energy_with_fermi_level_in_mid_gap_eV": 0.52, "growth_for_these_energies": {"favours_the_defect": "most", "chemical_potentials_from_elements_at_0_K_eV": {"As": -0.22, "Se": -1.48}, "in_equilibrium_with": ["solid Zn₃As₂ from the Materials Project", "solid ZnAs₂ from the Materials Project"]}, "unpaired_electrons": {"0": 1, "-1": 0}}, "bader_charges": {"method": "Bader's partition of r²SCAN's density in our DFT code, on VASP's structures and spins, in units of e. They are usually much smaller than formal charges.", "by_the_cell's_charge": {"−1": {"guest": -0.83, "atom_that_it_replaces": -0.84, "nearest_neighbours": [{"element": "Zn", "count": 4, "mean_charge": 0.73, "in_the_perfect_crystal": 0.84}]}}}, "second_code": {"method": "Our DFT code repeated the stable states in r²SCAN as single points on VASP's structures and spins, with its own PAW files and its own energies of the elements. It then searched each for a lower electronic state, with the spin free and the atoms held. The structures, the band edges, any change in a larger supercell and any hydrogen-like estimate are taken from the first calculation, so those aren't checked. For a localised carrier only the closed shell at its structure was repeated, since its energy is taken from that.", "levels_above_valence_band": {"(0/−1)": {"VASP_eV": 0.75, "dft_eV": 0.74, "difference_as_percent_of_the_gap": -0.4}}, "formation_energy_from_the_elements_in_mid_gap": {"VASP_eV": 1.77, "dft_eV": 1.78, "difference_as_percent": 0.6}, "search_by_charge": {"−1": "It found no state more than 0.05 eV lower."}}}, "HSE06": {"method": {"name": "HSE06 supercell at one k-point, with the atoms relaxed from where r²SCAN left them after a search in PBEsol, and corrected for its size, with r²SCAN's changes of energy in a larger supercell of 128 atoms", "program": "Our DFT code, after the semilocal runs in VASP 6.6.1, with our own scripts for the search, the relaxations and the size correction", "known_error": "As it's run here, 22 levels of single acceptors were 0.12 eV from measured ones on average, or 29% of their mean depth. It gave no value for 2 more, which may be the harder ones. The tests of the method as it's run here weren't blind: the calculation, and our rules for which values count, were refined after results on those cases had been seen, though nothing was fitted to them. It usually binds a localised hole less deeply than the study in r²SCAN does."}, "values": {"host_band_gap_eV": 2.42, "stable_charges": [1, 0, -1], "further_charges_may_be_stable": true, "transition_levels": [{"charges": "+1/0", "above_valence_band_eV": 0.16, "below_conduction_band_eV": 2.26}, {"charges": "0/-1", "above_valence_band_eV": 0.61, "below_conduction_band_eV": 1.82}], "capture_of_a_carrier": {"charge_before": 0, "captures": "electron", "zero_phonon_line_eV": 1.82, "relaxation_energy_eV": 0.41, "mean_phonon_energy_meV": 25, "huang_rhys_factor": 16.6, "classical_barrier_to_nonradiative_capture_eV": 1.21, "emission_peak_if_radiative_eV": 1.41, "emission_width_at_300_K_eV": 0.36}}}, "DD-RSH-CAM": {"method": {"name": "DD-RSH-CAM supercell at one k-point, with the atoms relaxed from where r²SCAN left them after a search in PBEsol, and corrected for its size, with r²SCAN's changes of energy in a larger supercell of 128 atoms", "program": "Our DFT code, after the semilocal runs in VASP 6.6.1, with our own scripts for the search, the relaxations and the size correction", "known_error": "As it's run here, 20 levels of single acceptors were 0.53 eV from measured ones on average, or 122% of their mean depth, and mostly too deep. We count that as a miss. It gave no value for 4 more, which may be the harder ones. The tests of the method as it's run here weren't blind: the calculation, and our rules for which values count, were refined after results on those cases had been seen, though nothing was fitted to them. Localised holes have come out over 1 eV too deep, which for Li in MgO is over 150% of the measured depth."}, "values": {"host_band_gap_eV": 3.08, "stable_charges": [1, 0, -1], "further_charges_may_be_stable": true, "transition_levels": [{"charges": "+1/0", "above_valence_band_eV": 0.53, "below_conduction_band_eV": 2.56}, {"charges": "0/-1", "above_valence_band_eV": 0.93, "below_conduction_band_eV": 2.15}], "capture_of_a_carrier": {"charge_before": 0, "captures": "electron", "zero_phonon_line_eV": 2.15, "relaxation_energy_eV": 0.48, "mean_phonon_energy_meV": 25, "huang_rhys_factor": 19.4, "classical_barrier_to_nonradiative_capture_eV": 1.46, "emission_peak_if_radiative_eV": 1.67, "emission_width_at_300_K_eV": 0.38}}}}, "agreement": "The functionals r²SCAN, HSE06 and DD-RSH-CAM agree that this defect can turn negative (an acceptor level), but not on whether it can also turn positive (a donor level): in r²SCAN it is stable at a charge of 0 and −1; in HSE06 and DD-RSH-CAM at +1, 0 and −1. A level counts here however deep it is, and needn't dope the crystal. Further charges may be stable in each. Of the levels that can be compared, (+1/0) differs most: HSE06 and DD-RSH-CAM put it 7% and 17% of the way up their gaps, and differ by 10% of the gap. These results aren't independent: the hybrids start from r²SCAN's structures and spins, or from each other's, and try no other charge, and r²SCAN takes HSE06's band edges.", "formation_energy_from_the_elements_in_mid_gap": {"about": "The guest comes from its element at 0 K, and any atom that it replaces returns to its own, so no compound limits their chemical potentials. The Fermi level is in the middle of HSE06's gap, and each method has its own lowest charge there. The elements have r²SCAN's structures and magnetic orders in each method, but for weak moments and moves worth under 0.05 eV, and any change that r²SCAN found in a larger supercell is added in each. Unless it's noted otherwise, the r²SCAN and rev-vdW-DF2 values are VASP's, shifted by our DFT code's difference from it on single points in r²SCAN. The HSE06 value comes from the same code and supercells as its levels, with no dispersion forces. The rev-vdW-DF2 value comes from single points in VASP on r²SCAN's structures and spins, at each charge within 0.5 eV of the lowest in r²SCAN. HSE06's and rev-vdW-DF2's formation energies haven't been checked against measurements.", "r²SCAN": {"program": "VASP, shifted towards our DFT code", "charge": -1, "energy_eV": 1.78}, "HSE06": {"program": "our DFT code", "charge": -1, "energy_eV": 1.91, "by_charge_with_fermi_level_at_valence_band_top_eV": {"+1": 2.36, "0": 2.52, "−1": 3.12}}, "rev-vdW-DF2": {"program": "VASP, shifted towards our DFT code", "charge": -1, "energy_eV": 1.64}, "agreement": {"on_the_sign": "they agree", "spread_eV": 0.27, "spread_as_percent_of_the_mean_size": 15}}, "explaining_quantities": {"about": "These are for the first supercell, and the charges that came out stable, except those whose energy is only an estimate. Each functional relaxes from the last one's structure, and stops once it's predicted to gain under 8 meV more (16 in r²SCAN, after its first step), so distances may be a few hundredths of an Å off its own minimum, or still the last one's. One k-point can split bonds that should be equal, by as much as 6% for a soft centre in a narrow gap, and so a splitting of that size doesn't show a real distortion. A guest's move off its site may be false too. Orbitals are Kohn–Sham ones at the supercell's one k-point, which misses the band edges, and count from that functional's own valence-band top with no correction for the cell's charge, so they aren't transition levels. The nearest atoms needn't all be bonded.", "host_band_edges_on_r²SCAN's_structure_with_the_mean_potentials_aligned": {"r²SCAN": {"valence_band_top_eV": 0.0, "conduction_band_bottom_eV": 1.86}, "HSE06": {"valence_band_top_eV": -0.34, "conduction_band_bottom_eV": 2.08}}, "host_static_permittivity_in_r²SCAN_principal_values": [9.5, 9.5, 9.5], "r²SCAN": {"moments_and_shares": "within VASP's atomic spheres", "nearest_atoms_of_the_replaced_atom_Å": {"Zn": [2.45, 2.45, 2.46, 2.46]}, "by_charge": {"0": {"nearest_atoms_Å": {"Zn": [2.38, 2.38, 2.46, 2.47]}, "guest_off_its_site_Å": 0.05, "largest_move_of_a_host_atom_Å": 0.11, "percent_of_the_trapped_carrier_on_the_guest": 31}, "-1": {"no_atom_moved_in_this_functional": true, "nearest_atoms_Å": {"Zn": [2.35, 2.36, 2.36, 2.36]}, "guest_off_its_site_Å": 0.02, "largest_move_of_a_host_atom_Å": 0.1, "the_cell's_moment_μB": 0, "highest_filled_orbital": {"eV": 0.3, "percent_on_the_guest": 21}, "lowest_empty_orbital": {"eV": 3.0, "percent_on_the_guest": 1}}}}, "HSE06": {"moments_and_shares": "Hirshfeld's and Voronoi's, in our DFT code", "nearest_atoms_of_the_replaced_atom_Å": {"Zn": [2.45, 2.45, 2.46, 2.46]}, "by_charge": {"+1": {"nearest_atoms_Å": {"Zn": [2.44, 2.44, 2.63, 2.64], "Se": [2.51]}, "guest_off_its_site_Å": 0.56, "largest_move_of_a_host_atom_Å": 1.06, "the_cell's_moment_μB": 0, "highest_filled_orbital": {"eV": -0.09, "percent_on_the_guest": 12}, "lowest_empty_orbital": {"eV": 2.36, "percent_on_the_guest": 24}}, "0": {"nearest_atoms_Å": {"Zn": [2.39, 2.39, 2.49, 2.5]}, "guest_off_its_site_Å": 0.06, "largest_move_of_a_host_atom_Å": 0.11, "the_cell's_moment_μB": 1, "moment_on_the_guest_μB": 0.43, "highest_filled_orbital": {"eV": -0.02, "percent_on_the_guest": 10}, "lowest_empty_orbital": {"eV": 0.91, "percent_on_the_guest": 38}}, "-1": {"no_atom_moved_in_this_functional": true, "nearest_atoms_Å": {"Zn": [2.35, 2.36, 2.36, 2.36]}, "guest_off_its_site_Å": 0.02, "largest_move_of_a_host_atom_Å": 0.1, "the_cell's_moment_μB": 0, "highest_filled_orbital": {"eV": 0.3, "percent_on_the_guest": 25}, "lowest_empty_orbital": {"eV": 3.62, "percent_on_the_guest": 1}}}}, "DD-RSH-CAM": {"moments_and_shares": "Hirshfeld's and Voronoi's, in our DFT code", "nearest_atoms_of_the_replaced_atom_Å": {"Zn": [2.45, 2.45, 2.46, 2.46]}, "by_charge": {"+1": {"nearest_atoms_Å": {"Zn": [2.45, 2.46, 2.63, 2.64], "Se": [2.48]}, "guest_off_its_site_Å": 0.59, "largest_move_of_a_host_atom_Å": 1.06, "the_cell's_moment_μB": 0, "highest_filled_orbital": {"eV": -0.04, "percent_on_the_guest": 20}, "lowest_empty_orbital": {"eV": 2.94, "percent_on_the_guest": 24}}, "0": {"nearest_atoms_Å": {"Zn": [2.41, 2.41, 2.52, 2.52]}, "guest_off_its_site_Å": 0.07, "largest_move_of_a_host_atom_Å": 0.13, "the_cell's_moment_μB": 1, "moment_on_the_guest_μB": 0.48, "highest_filled_orbital": {"eV": 0.02, "percent_on_the_guest": 31}, "lowest_empty_orbital": {"eV": 1.46, "percent_on_the_guest": 41}}, "-1": {"nearest_atoms_Å": {"Zn": [2.37, 2.37, 2.37, 2.37]}, "guest_off_its_site_Å": 0.01, "largest_move_of_a_host_atom_Å": 0.09, "the_cell's_moment_μB": 0, "highest_filled_orbital": {"eV": 0.42, "percent_on_the_guest": 31}, "lowest_empty_orbital": {"eV": 4.28, "percent_on_the_guest": 1}}}}}, "structure": {"host": {"relaxed_in": "r²SCAN", "relaxed_by": "our DFT code", "cell": {"a": 5.667}, "sites": [["Zn", "4a", 0, 0, 0], ["Se", "4c", 0.25, 0.25, 0.25]], "starting_structure": "a measured one from the Crystallography Open Database"}, "defect_in_r²SCAN": {"supercell_vectors_Å": [[-8.5, 0.0, 8.5], [0.0, 8.5, 8.5], [-8.5, 8.5, 0.0]], "the_16_nearest_atoms_from_the_guest_by_charge_Å": {"0": [["Zn", 1.38, -1.34, 1.39], ["Zn", -1.38, -1.34, -1.39], ["Zn", 1.36, 1.54, -1.36], ["Zn", -1.36, 1.54, 1.37], ["Se", 2.8, 0.07, -2.79], ["Se", -2.79, 0.06, 2.8], ["Se", -2.83, -2.79, 0.0], ["Se", 0.0, -2.79, -2.83], ["Se", 2.84, -2.79, 0.01], ["Se", 0.0, -2.8, 2.84], ["Se", -2.83, 0.02, -2.83], ["Se", 2.84, 0.02, 2.84], ["Se", -2.84, 2.9, -0.01], ["Se", -0.01, 2.9, -2.84], ["Se", 2.85, 2.9, 0.03], ["Se", 0.03, 2.9, 2.85]], "-1": [["Zn", -1.37, 1.35, 1.37], ["Zn", 1.37, 1.35, -1.37], ["Zn", 1.35, -1.37, 1.35], ["Zn", -1.36, -1.37, -1.36], ["Se", 0.02, 2.81, -2.83], ["Se", -2.83, 2.82, 0.02], ["Se", -0.01, 2.82, 2.84], ["Se", 2.84, 2.82, -0.01], ["Se", 2.83, -0.03, 2.83], ["Se", -2.83, -0.04, -2.83], ["Se", -2.84, -0.01, 2.84], ["Se", 2.84, -0.01, -2.84], ["Se", -0.01, -2.85, -2.83], ["Se", 2.83, -2.85, 0.01], ["Se", 0.01, -2.85, 2.84], ["Se", -2.84, -2.85, -0.01]]}}}, "notes": {"on all the methods": ["Charges from +1 to −1 were calculated, in a supercell of 54 atoms whose images lie 12.0 Å apart. There, at one mean-value k-point, away from Γ, VASP relaxed 32 defect structures with PBEsol, and then, with r²SCAN, the best at each charge that the defect held. A relaxation stops, often at its first step in the second functional, once it is predicted to gain under 4 meV more in the first or 8 meV in the second (16 after its first step), and that gain is counted. One that runs out of steps may have up to 50 meV left. The size correction (after Kumagai and Oba) uses a static permittivity of 9.5. Of the structures in PBEsol, 20 began from random distortions, at charges of +1, 0 and −1. Where PBEsol left other forms near the best there, the lowest few were relaxed in r²SCAN too. Last, one in PBEsol began from the best structure of a nearby charge. That stage found no clearly lower state that is counted.", "Only the nearest neighbours are listed, so longer bonds may be left out.", "Every value leaves out spin–orbit coupling, which in r²SCAN narrows the host's gap by 0.12 eV (7%).", "The host was relaxed with its symmetry kept. On a coarser k-mesh that both codes took, VASP's gap with the supercell's PAW files differs from our DFT code's in HSE06 by −0.020 eV (−0.8%), and in DD-RSH-CAM by −0.033 eV (−1.1%).", "DD-RSH-CAM's share of exact exchange comes from the electronic permittivity in r²SCAN, and wasn't made self-consistent. Fitted to the screening in the random-phase approximation on r²SCAN's bands, its inverse range is 1.23 Å⁻¹.", "The search can still miss a lower structure. In 91 settled defects of a random sample, twelve further random starting structures at each charge that they held lowered the least energy at some Fermi level by over 0.1 eV in 11, in r²SCAN's first supercell. The median of those falls was 0.4 eV (17% of the gap), and the largest 1.9 eV. Counting unstable charges too, 27 of 424 states fell by over 0.1 eV. This record's values include no such further random structures.", "To scale any error here, 0.1 eV is 4.1% of this crystal's gap in HSE06. The tests and other runs of ours that the methods' notes cite mostly used earlier builds of the programs."], "on r²SCAN": ["Aligned by the mean electrostatic potential, HSE06's valence-band top lies 0.34 eV below r²SCAN's, and its conduction-band bottom 0.22 eV above r²SCAN's, whose gap is 1.86 eV with the supercell's settings. Unless it is said below, a deep level stays put while those edges move, so its depth changes by that edge's shift.", "With r²SCAN, VASP also relaxed the states that are stable or nearly so in a larger supercell, of 128 atoms whose images lie 16.0 Å apart, and corrected them likewise. That changed their energies by +0.08 eV at +1, +0.08 eV at 0, +0.10 eV at 0 with the hole trapped and −0.01 eV at −1. The results include those changes, while the structures are the first cell's. Any other charge takes the change of the nearest one that was repeated without a trapped carrier. Counting from the valence-band top, the first cell alone gave (0/−1) at 0.87 eV. A still larger cell might move (0/−1) by up to as much again, either way.", "At the level (0/−1) the hole is localised on a single As (one with 4 Zn neighbours). Its energy is taken from the orbital that it empties, in the distorted cell with that orbital filled, since r²SCAN would spread it out, and moves with the valence-band top from r²SCAN to HSE06. It isn't known whether the defect can turn positive, since no starting structure put a second hole into the first one's distortion.", "At a charge of −1, it has 4 Zn at 2.36 Å, where Se had 4 Zn at 2.45 Å. At a charge of 0 the defect has the localised hole. 31% of its orbital is on one As, with 21% in all on two Se and 18% in all on two Zn nearby. The As's 4 bonds to Zn, of 2.36 Å, lengthen by between 0.02 and 0.12 Å.", "At a charge of +1 it or the atoms near it can rearrange, but the best such structure that was found misses being stable by 0.16 eV where it comes nearest: it has 4 Zn at 2.43 to 2.63 Å and 1 Se at 2.57 Å, where Se had 4 Zn at 2.45 Å, and lies 0.6 Å off the site, and one Se atom has moved 1.0 Å towards the defect's site.", "The following capture's numbers are only for information, and aren't settled, since the carrier is loosely trapped, and in an earlier test in GaN such a one's emission came out 0.8 eV too low, or 23% of its gap. At a charge of 0 the defect can capture an electron from the conduction-band bottom, which frees 1.67 eV. The atoms then move, by 2.3 amu^½ Å in mass-weighted distance, and give 0.33 eV to phonons, so the emission peaks at 1.35 eV. That relaxation includes its change of +0.03 eV from the first supercell to the larger one in r²SCAN, since that cell changed the two charges' energies unequally. Of the first supercell's 0.30 eV, 0.10 eV is the correction for the cell's size, mostly for the ions' polarisation beyond it. The motion and its forces are only those within the cell. By the forces that set off that motion, the phonons' mean energy is 25 meV, and so the Huang–Rhys factor is 13. That makes the band 0.21 eV wide at half its height in the cold, and 0.32 eV at 300 K. The two states' parabolas cross 1.4 eV up, which is the classical barrier to capture without light. Any error in HSE06's gap passes into these energies.", "With the Fermi level less than 0.69 eV below the conduction-band bottom its energy is below zero, so it would form until it had pushed the Fermi level back.", "In GaN, two holes that spread as far over their neighbours as this one still came out about 0.2 eV too deep, or 6% of its gap, in the larger supercell. HSE06 often makes so wide a gap too narrow, by a few tenths of an eV or, in the widest, by over 2 eV, so levels may lie further from one edge or both than is given, and one just inside the true gap may be missed. The edges' error also passes into the formation energies of charged states, and of those with a shallow or localised carrier.", "The chemical potentials rest on energies at 0 K in r²SCAN, by our DFT code, of the elements, the host and any competing phases, each relaxed within its symmetry and searched for lower magnetic states in small cells. Those phases were picked from lists of known and predicted crystals by earlier calculations and learned potentials' estimates, so one may have been missed. Unmeasured cells that seem to be only the host with a little of the guest weren't counted."], "on HSE06": ["Our DFT code then relaxed the perfect cell and five of the defect's structures in HSE06, on the same lattice. The perfect cell's atoms hardly moved. The valence-band top is the perfect cell's highest level, moved by HSE06's step from its k-point to the true top, and the gap of 2.4 eV is HSE06's by our DFT code.", "At each structure's end our DFT code searched for a lower electronic state, with the net spin free. The atoms were held in that search, so it can miss a state that is lower only once they have moved. For the states that count it found none more than 0.03 eV lower.", "With r²SCAN, VASP also relaxed the states that are stable or nearly so in a larger supercell, of 128 atoms whose images lie 16.0 Å apart, and corrected them likewise. That changed their energies by +0.08 eV at +1, +0.10 eV at 0 and −0.01 eV at −1. HSE06 wasn't run in that cell, and its energies at those charges are given the same changes. A still larger cell might move a level by up to as much again, either way. Any other charge takes the change of the nearest one that was repeated without a trapped carrier. Where its own hole is spread and not trapped, that state takes the change of the one without it.", "As the Fermi level rises through the gap, the defect's charge goes from +1 to 0, then −1. (+1/0) lies 0.16 eV above the valence-band top and 2.26 eV below the conduction-band bottom. (0/−1) lies 0.61 eV above the valence-band top and 1.82 eV below the conduction-band bottom.", "Counting from the valence-band top, the study from r²SCAN's energies, in the same gap, has (0/−1) at 0.75 eV. That study's energy at a charge of 0 isn't plain r²SCAN's, whose self-interaction tends to spread a carrier. The trapped hole's energy is taken from its orbital, as calculated in the same structure without that carrier.", "At a charge of −1, it has 4 Zn at 2.36 Å, where Se had 4 Zn at 2.45 Å. At a charge of 0, with one unpaired electron and 43% of the atoms' spin on one As, it has 4 Zn at 2.39 to 2.50 Å, where Se had 4 Zn at 2.45 Å. At a charge of +1, it has 4 Zn at 2.44 to 2.64 Å and 1 Se at 2.51 Å, where Se had 4 Zn at 2.45 Å, and lies 0.6 Å off the site, and one Se atom has moved 1.1 Å towards the defect's site.", "The defect's own relaxation in HSE06 gained 0.02 eV at +1, 0.01 eV at 0 and 0.00 eV at −1. With self-interaction taken out, the study in r²SCAN traps a hole 0.75 eV from the valence-band top, at a charge of 0. Methods can differ by half an eV or more on such a carrier, even on one structure.", "At a charge of 0 the defect can capture an electron from the conduction-band bottom, which frees 1.82 eV. The atoms then move, by 2.7 amu^½ Å in mass-weighted distance, and give 0.41 eV to phonons, so the emission peaks at 1.41 eV. That relaxation includes its change of +0.03 eV from the first supercell to the larger one in r²SCAN, since that cell changed the two charges' energies unequally. Of the first supercell's 0.38 eV, 0.11 eV is the correction for the cell's size, mostly for the ions' polarisation beyond it. The motion and its forces are only those within the cell. By the forces that set off that motion, the phonons' mean energy is 25 meV, and so the Huang–Rhys factor is 17. That makes the band 0.24 eV wide at half its height in the cold, and 0.36 eV at 300 K. The two states' parabolas cross 1.2 eV up, which is the classical barrier to capture without light. Any error in HSE06's gap passes into these energies. Stiff modes rule the phonons' mean energy, so the Huang–Rhys factor is a lower bound. This hybrid's light, as it's calculated here, wasn't checked against measurement.", "No starting structure put a second hole into the first one's distortion, so a state with two may lie lower than any here, which would deepen its level or add one.", "HSE06 often makes so wide a gap too narrow, by a few tenths of an eV or, in the widest, by over 2 eV, so levels may lie further from one edge or both than is given, and one just inside the true gap may be missed."], "on DD-RSH-CAM": ["Our DFT code then relaxed the perfect cell and five of the defect's structures in DD-RSH-CAM, on the same lattice. The perfect cell's atoms hardly moved. The valence-band top is the perfect cell's highest level, moved by DD-RSH-CAM's step from its k-point to the true top, and the gap of 3.1 eV is DD-RSH-CAM's by our DFT code. DD-RSH-CAM's share of exact exchange falls from 100% at short range to 16% at long range, which is the inverse of the crystal's electronic permittivity, and is half way between at 0.4 Å.", "At each structure's end our DFT code searched for a lower electronic state, with the net spin free. The atoms were held in that search, so it can miss a state that is lower only once they have moved. For the states that count it found none more than 0.03 eV lower.", "With r²SCAN, VASP also relaxed the states that are stable or nearly so in a larger supercell, of 128 atoms whose images lie 16.0 Å apart, and corrected them likewise. That changed their energies by +0.08 eV at +1, +0.10 eV at 0 and −0.01 eV at −1. DD-RSH-CAM wasn't run in that cell, and its energies at those charges are given the same changes. A still larger cell might move a level by up to as much again, either way. Any other charge takes the change of the nearest one that was repeated without a trapped carrier. Where its own hole is spread and not trapped, that state takes the change of the one without it.", "As the Fermi level rises through the gap, the defect's charge goes from +1 to 0, then −1. (+1/0) lies 0.53 eV above the valence-band top and 2.56 eV below the conduction-band bottom. (0/−1) lies 0.93 eV above the valence-band top and 2.15 eV below the conduction-band bottom.", "Counting from the valence-band top, the study from r²SCAN's energies, in HSE06's gap of 2.4 eV, has (0/−1) at 0.75 eV. That puts (0/−1) 1.67 eV below HSE06's conduction-band bottom. That study's energy at a charge of 0 isn't plain r²SCAN's, whose self-interaction tends to spread a carrier. The trapped hole's energy is taken from its orbital, as calculated in the same structure without that carrier.", "At a charge of −1, it has 4 Zn at 2.37 Å, where Se had 4 Zn at 2.45 Å. At a charge of 0, with one unpaired electron and 48% of the atoms' spin on one As, it has 4 Zn at 2.41 to 2.52 Å, where Se had 4 Zn at 2.45 Å. At a charge of +1, it has 4 Zn at 2.45 to 2.64 Å and 1 Se at 2.48 Å, where Se had 4 Zn at 2.45 Å, and lies 0.6 Å off the site, and one Se atom has moved 1.1 Å towards the defect's site.", "The defect's own relaxation in DD-RSH-CAM gained 0.04 eV at +1, 0.03 eV at 0 and 0.00 eV at −1. With self-interaction taken out, the study in r²SCAN traps a hole 0.75 eV from the valence-band top, at a charge of 0. Methods can differ by half an eV or more on such a carrier, even on one structure.", "At a charge of 0 the defect can capture an electron from the conduction-band bottom, which frees 2.15 eV. The atoms then move, by 2.9 amu^½ Å in mass-weighted distance, and give 0.48 eV to phonons, so the emission peaks at 1.67 eV. That relaxation includes its change of +0.03 eV from the first supercell to the larger one in r²SCAN, since that cell changed the two charges' energies unequally. Of the first supercell's 0.45 eV, 0.11 eV is the correction for the cell's size, mostly for the ions' polarisation beyond it. The motion and its forces are only those within the cell. By the forces that set off that motion, the phonons' mean energy is 25 meV, and so the Huang–Rhys factor is 19. That makes the band 0.26 eV wide at half its height in the cold, and 0.38 eV at 300 K. The two states' parabolas cross 1.5 eV up, which is the classical barrier to capture without light. Any error in DD-RSH-CAM's gap passes into these energies. Stiff modes rule the phonons' mean energy, so the Huang–Rhys factor is a lower bound. This hybrid's light, as it's calculated here, wasn't checked against measurement.", "No starting structure put a second hole into the first one's distortion, so a state with two may lie lower than any here, which would deepen its level or add one."]}, "run_times": ["HSE06 single point, with a search for lower states, in our DFT code (54 atoms): 165 s on 8 vCPUs (AMD EPYC).", "HSE06 relaxation, with a search for lower states, in our DFT code (54 atoms): 67 s on 8 vCPUs (AMD EPYC).", "HSE06 band edges of the host in our DFT code (2 atoms): 4 s on 16 vCPUs (AMD EPYC).", "HSE06 relaxation, with a search for lower states, in our DFT code, 5 runs (54 atoms): 12 to 23 s each on one H200.", "DD-RSH-CAM single point, with a search for lower states, in our DFT code (54 atoms): 207 s on 8 vCPUs (AMD EPYC).", "DD-RSH-CAM relaxation, with a search for lower states, in our DFT code (54 atoms): 143 s on 8 vCPUs (AMD EPYC).", "DD-RSH-CAM band edges of the host in our DFT code (2 atoms): 8 s on 16 vCPUs (AMD EPYC).", "DD-RSH-CAM relaxation, with a search for lower states, in our DFT code, 5 runs (54 atoms): 18 to 39 s each on one H200.", "HSE06 single point, with a search for lower states, in our DFT code (54 atoms): 9 s on one H200.", "DD-RSH-CAM single point, with a search for lower states, in our DFT code (54 atoms): 12 s on one H200.", "HSE06 single point of a reference in our DFT code, 2 runs (2 to 3 atoms): 17 to 28 s each on 8 vCPUs (AMD EPYC).", "r²SCAN single point, with a search for lower states, in our DFT code, 3 runs (54 atoms): 35 to 58 s each on 8 vCPUs (AMD EPYC, Intel Xeon).", "r²SCAN single point of a reference in our DFT code, 2 runs (2 to 3 atoms): 3 to 5 s each on 8 vCPUs (AMD EPYC)."]}